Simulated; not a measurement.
{"material": "amorphous SiO₂/largely crystalline HfO₂ with an oxide layer of 50% B and 50% Lu", "family": "dipole layers between amorphous silica and largely crystalline hafnia", "design": {"dopant": "B", "codopant": "Lu", "share": 50}, "added_cations_1e14_per_cm2": {"B": 3.63, "Lu": 3.63}, "method": "Learned potentials made this structure. NEP89 quenched the two films, and PET-MAD relaxed them, and then, with every mass set to 25 u, melted the middle of the stack at 5000 K, held it at 3200 K for 4.5 ps, cooled it to 1400 K in 9 ps and then to 100 K, and relaxed it. r²SCAN at 500 eV (PAW, Γ point, dipole correction) then relaxed it for up to 12 steps, towards 0.12 eV/Å. Atoms tagged 0 stayed where the potentials put them, and those tagged 2 moved as one body. The undoped stacks' and crystalline oxides' values were calculated beforehand in the DFT code, with the same PAW files. A threshold shift is the vacuum step of a blank, which is the same stack with a layer of HfO₂, less this stack's.", "check_against_measurements": "This method missed its check: for six elements, differences between mean shifts were 0.32 V off, where 0.25 was allowed and predicting no change gives 0.44. That supports a large change's direction, and not its size. The other quantities are unchecked. No measured shift was compared for B. No measured shift was compared for Lu.", "limits": "There is no silicon channel, gate metal or fixed charge, and the layer was put at the interface by hand. The potentials have no explicit long-range electrostatics. PET-MAD's energies favour large dipoles more than r²SCAN's do, so it probably exaggerates differences between layers. The slab's free faces can set its gap. The melt's height is fixed by an assumed volume for each oxide, which the added thickness mostly repeats.", "note": "This is one small glass. Its step scatters from glass to glass by 0.6 to 1.2 V, depending on the layer, so only the mean of many is a prediction. A state's shares are as the DFT code divides it among the atoms, and another division would give other shares.", "zero_of_the_shifts": "The blank only adds HfO₂ to HfO₂, which should shift nothing, yet its vacuum step lies 0.26 ± 0.05 V from that of the stack with no layer, for an unknown cause. So the zero of these shifts is unsure by about that much, and those from the blank were mostly more negative than the measured ones. This layer's mean shift is negative from the blank and positive from the stack with no layer, so the calculation doesn't show which way it moves a threshold.", "threshold_shift_of_all_cells_V": {"mean": -0.141, "standard_error": 0.079, "cells": 125, "mean_from_the_stack_with_no_layer": 0.133}, "r2SCAN": {"vacuum_step_hafnia_less_silica_eV": -0.337, "slab_gap_eV": 2.976, "highest_filled_state_shares": {"O": 0.93, "Si": 0.0, "Hf": 0.05, "B": 0.0, "Lu": 0.01}, "lowest_empty_state_shares": {"O": 0.51, "Si": 0.48, "Hf": 0.0, "B": 0.0, "Lu": 0.0}, "threshold_shift_V": -0.892, "largest_force_left_eV_per_angstrom": 0.047, "dopants": {"B": {"effective_coordination_number": 2.94, "oxygen_bond_angstrom": 1.372, "share_of_its_oxygens_on_Si": 0.25, "share_of_its_oxygens_on_Hf": 0.67}, "Lu": {"effective_coordination_number": 5.06, "oxygen_bond_angstrom": 2.157, "share_of_its_oxygens_on_Si": 0.33, "share_of_its_oxygens_on_Hf": 0.67}}, "Si_O_Si_bridges": 42, "oxygens_on_one_Si": 11, "O_O_bonds": 0}, "structure_from_the_learned_potentials": {"cell_angstrom": [10.5, 10.5, 29.0], "elements": "O Si O O Si Si O O O O O Si O Si O Si O O Si O O O O Si Si O Si O Si O Si O O O Si Si O O Si O O O Si O Si O Si Si Si O O O Si Si O O O Si O O O O O O O Si O O O O O O O O O Hf Hf O O O O O O O O Hf O O O O O O O Hf O O O O O O Hf Hf O O O O Hf O Hf Hf O O O Hf Hf O O O O Hf O O O Hf O Hf O O O Hf Hf Hf O Hf O Hf O Hf Hf Hf Hf O O Hf B O B O Lu O O O O O O Lu Lu B O O O Lu B O", "tags": "10000011001001100010110110111100101010111001000100110000111000100000101021221112222212211222121221111221111112211112122111212222222222111122111111111111111111111111", "positions_angstrom": [[8.425, 9.408, 9.697], [5.124, 1.172, 6.29], [5.323, 3.706, 8.628], [8.865, 1.651, 5.992], [7.66, 2.62, 6.511], [10.136, 1.412, 6.963], [7.347, 1.894, 12.472], [2.22, 7.761, 11.978], [8.237, 4.099, 6.259], [4.528, 6.225, 8.634], [10.229, 8.717, 12.142], [8.641, 9.618, 8.119], [7.549, 8.554, 5.268], [4.325, 10.013, 14.532], [3.292, 0.373, 10.596], [0.167, 6.698, 8.654], [8.772, 8.165, 7.417], [3.753, 8.69, 9.095], [2.719, 9.869, 9.455], [9.89, 0.076, 7.841], [3.473, 2.577, 11.941], [5.21, 0.46, 13.518], [0.75, 8.021, 7.857], [0.854, 8.211, 11.18], [2.451, 1.444, 11.456], [2.434, 0.303, 8.153], [7.224, 8.839, 10.661], [7.586, 7.766, 11.783], [4.594, 3.389, 11.049], [3.481, 4.174, 10.051], [5.025, 7.752, 8.678], [9.002, 6.321, 5.449], [5.588, 2.161, 10.391], [10.246, 2.674, 7.991], [0.559, 0.805, 13.887], [6.013, 2.256, 8.824], [7.609, 10.15, 13.838], [3.163, 4.462, 7.23], [10.417, 2.433, 9.637], [1.292, 2.06, 10.304], [6.571, 10.139, 11.363], [3.552, 1.296, 5.909], [1.809, 5.321, 6.928], [1.727, 0.806, 12.728], [9.44, 5.14, 6.477], [1.423, 5.681, 8.481], [2.34, 0.419, 6.544], [8.844, 2.513, 12.395], [8.935, 7.883, 5.809], [7.305, 10.165, 7.395], [1.338, 9.338, 10.087], [0.124, 9.874, 14.517], [4.047, 4.688, 8.622], [1.264, 8.144, 6.308], [5.156, 1.198, 7.927], [0.493, 4.634, 6.208], [6.184, 8.001, 9.742], [6.666, 0.444, 12.771], [9.828, 1.413, 13.021], [9.471, 5.82, 7.955], [0.996, 1.225, 6.138], [10.416, 8.448, 5.405], [9.047, 3.922, 13.067], [2.024, 6.709, 6.062], [6.22, 2.295, 5.799], [6.49, 9.203, 6.347], [7.465, 2.416, 8.116], [5.609, 8.139, 7.202], [0.109, 7.052, 10.215], [2.268, 9.375, 6.021], [9.229, 2.618, 10.656], [5.518, 10.246, 5.612], [4.428, 5.019, 23.682], [0.699, 8.799, 20.135], [6.912, 10.268, 21.915], [8.387, 3.268, 23.301], [4.617, 7.044, 19.344], [3.101, 8.536, 19.487], [5.22, 3.682, 17.895], [1.662, 3.265, 21.916], [4.43, 8.517, 23.679], [6.909, 3.269, 21.919], [9.634, 3.277, 21.714], [4.43, 1.518, 23.679], [6.253, 9.892, 17.479], [5.797, 5.019, 22.209], [4.387, 10.27, 21.722], [5.499, 5.17, 19.959], [1.417, 7.595, 16.495], [1.662, 6.765, 21.918], [1.988, 1.513, 23.729], [9.682, 1.52, 23.668], [0.371, 5.979, 19.275], [0.548, 5.015, 22.201], [10.297, 7.027, 14.912], [7.242, 8.519, 23.73], [1.987, 5.013, 23.731], [8.406, 4.734, 19.728], [8.446, 8.643, 15.712], [9.168, 10.481, 17.266], [2.236, 1.323, 16.746], [0.552, 8.514, 22.198], [4.383, 6.77, 21.723], [0.653, 5.291, 16.241], [7.782, 2.781, 18.069], [0.091, 3.165, 18.265], [10.296, 9.008, 16.304], [7.727, 1.903, 15.821], [1.488, 7.553, 18.604], [0.552, 1.514, 22.198], [7.242, 1.517, 23.729], [3.296, 9.077, 13.71], [5.692, 8.496, 20.148], [6.857, 4.699, 18.361], [1.609, 4.447, 18.073], [1.988, 8.516, 23.729], [0.988, 1.631, 15.205], [6.911, 6.768, 21.919], [1.664, 10.266, 21.913], [9.236, 2.867, 19.572], [4.93, 7.861, 17.467], [8.454, 1.026, 19.751], [9.68, 5.02, 23.675], [4.302, 2.987, 19.45], [9.682, 8.517, 23.67], [8.388, 6.766, 23.302], [4.382, 3.273, 21.724], [9.635, 6.769, 21.714], [7.24, 5.018, 23.732], [3.133, 3.264, 23.308], [8.388, 10.266, 23.299], [5.799, 1.517, 22.208], [9.638, 10.269, 21.714], [3.134, 10.264, 23.305], [7.311, 6.622, 18.339], [2.326, 10.374, 19.794], [5.659, 1.588, 20.147], [8.907, 6.879, 19.502], [3.134, 6.764, 23.308], [5.8, 8.518, 22.207], [9.771, 10.086, 19.278], [7.802, 4.277, 16.346], [2.57, 3.838, 19.656], [7.535, 10.399, 15.942], [3.337, 8.021, 12.778], [2.919, 6.166, 18.437], [5.469, 8.893, 16.86], [5.523, 4.426, 11.803], [6.657, 10.299, 19.582], [9.938, 8.024, 18.091], [3.548, 0.41, 15.621], [3.319, 1.208, 18.748], [4.456, 7.296, 12.696], [8.34, 8.808, 19.88], [5.468, 9.19, 15.456], [6.194, 6.252, 12.532], [8.815, 8.232, 13.564], [7.803, 2.929, 16.685], [1.275, 10.112, 17.897], [7.697, 6.362, 13.992], [0.613, 1.137, 20.075], [9.064, 5.08, 14.817], [0.708, 6.569, 15.843], [2.618, 3.179, 16.942]]}, "structure_after_r2SCAN": {"cell_angstrom": [10.5, 10.5, 29.0], "elements": "O Si O O Si Si O O O O O Si O Si O Si O O Si O O O O Si Si O Si O Si O Si O O O Si Si O O Si O O O Si O Si O Si Si Si O O O Si Si O O O Si O O O O O O O Si O O O O O O O O O Hf Hf O O O O O O O O Hf O O O O O O O Hf O O O O O O Hf Hf O O O O Hf O Hf Hf O O O Hf Hf O O O O Hf O O O Hf O Hf O O O Hf Hf Hf O Hf O Hf O Hf Hf Hf Hf O O Hf B O B O Lu O O O O O O Lu Lu B O O O Lu B O", "tags": "10000011001001100010110110111100101010111001000100110000111000100000101021221112222212211222121221111221111112211112122111212222222222111122111111111111111111111111", "positions_angstrom": [[8.43, 9.42, 9.691], [5.124, 1.172, 6.29], [5.323, 3.706, 8.628], [8.865, 1.651, 5.992], [7.66, 2.62, 6.511], [10.136, 1.412, 6.963], [7.298, 1.867, 12.377], [2.226, 7.681, 11.845], [8.237, 4.099, 6.259], [4.528, 6.225, 8.634], [10.253, 8.766, 12.076], [8.641, 9.618, 8.119], [7.549, 8.554, 5.268], [4.27, 9.985, 14.375], [3.285, 0.369, 10.594], [0.167, 6.698, 8.654], [8.772, 8.165, 7.417], [3.753, 8.69, 9.095], [2.723, 9.872, 9.452], [9.89, 0.076, 7.841], [3.453, 2.573, 11.94], [5.165, 0.464, 13.408], [0.75, 8.021, 7.857], [0.858, 8.214, 11.127], [2.435, 1.44, 11.448], [2.434, 0.303, 8.153], [7.224, 8.82, 10.622], [7.627, 7.736, 11.711], [4.569, 3.363, 11.036], [3.463, 4.157, 10.034], [5.025, 7.752, 8.678], [9.002, 6.321, 5.449], [5.558, 2.138, 10.375], [10.246, 2.674, 7.991], [0.485, 0.791, 13.8], [6.013, 2.256, 8.824], [7.578, 10.103, 13.712], [3.163, 4.462, 7.23], [10.419, 2.439, 9.629], [1.285, 2.07, 10.305], [6.51, 10.101, 11.284], [3.552, 1.296, 5.909], [1.809, 5.321, 6.928], [1.696, 0.787, 12.695], [9.44, 5.14, 6.477], [1.423, 5.681, 8.481], [2.34, 0.419, 6.544], [8.785, 2.497, 12.299], [8.935, 7.883, 5.809], [7.305, 10.165, 7.395], [1.329, 9.337, 10.034], [0.042, 9.859, 14.412], [4.047, 4.688, 8.622], [1.264, 8.144, 6.308], [5.156, 1.198, 7.927], [0.493, 4.634, 6.208], [6.213, 7.963, 9.702], [6.624, 0.42, 12.682], [9.787, 1.414, 12.909], [9.471, 5.82, 7.955], [0.996, 1.225, 6.138], [10.416, 8.448, 5.405], [8.974, 3.931, 12.923], [2.024, 6.709, 6.062], [6.22, 2.295, 5.799], [6.49, 9.203, 6.347], [7.465, 2.416, 8.116], [5.609, 8.139, 7.202], [0.082, 7.043, 10.205], [2.268, 9.375, 6.021], [9.189, 2.604, 10.59], [5.518, 10.246, 5.612], [4.317, 4.927, 23.465], [0.621, 8.718, 19.932], [6.802, 10.176, 21.698], [8.277, 3.176, 23.084], [4.551, 6.949, 19.115], [3.024, 8.436, 19.287], [5.179, 3.549, 17.669], [1.552, 3.173, 21.699], [4.319, 8.425, 23.462], [6.799, 3.177, 21.702], [9.524, 3.185, 21.497], [4.32, 1.426, 23.462], [6.162, 9.81, 17.296], [5.687, 4.927, 21.992], [4.277, 10.178, 21.505], [5.394, 5.041, 19.735], [1.398, 7.539, 16.34], [1.552, 6.673, 21.701], [1.877, 1.421, 23.512], [9.572, 1.428, 23.451], [0.296, 5.858, 19.128], [0.438, 4.924, 21.984], [10.311, 7.003, 14.715], [7.131, 8.427, 23.513], [1.876, 4.921, 23.514], [8.331, 4.632, 19.503], [8.42, 8.6, 15.597], [9.092, 10.429, 17.14], [2.174, 1.275, 16.61], [0.441, 8.422, 21.982], [4.273, 6.678, 21.506], [0.588, 5.254, 16.063], [7.734, 2.671, 17.843], [0.03, 3.06, 18.028], [10.28, 8.973, 16.199], [7.679, 1.826, 15.587], [1.414, 7.429, 18.448], [0.442, 1.422, 21.981], [7.132, 1.425, 23.512], [3.267, 9.051, 13.525], [5.602, 8.4, 19.933], [6.793, 4.596, 18.137], [1.547, 4.35, 17.871], [1.877, 8.424, 23.512], [0.877, 1.623, 15.117], [6.801, 6.676, 21.702], [1.554, 10.174, 21.696], [9.176, 2.766, 19.345], [4.823, 7.787, 17.245], [8.353, 0.954, 19.584], [9.57, 4.928, 23.458], [4.24, 2.923, 19.247], [9.572, 8.425, 23.453], [8.278, 6.674, 23.086], [4.272, 3.182, 21.507], [9.524, 6.677, 21.497], [7.13, 4.926, 23.515], [3.022, 3.172, 23.091], [8.278, 10.175, 23.082], [5.689, 1.426, 21.99], [9.528, 10.177, 21.497], [3.024, 10.172, 23.088], [7.198, 6.533, 18.152], [2.247, 10.267, 19.607], [5.559, 1.494, 19.928], [8.814, 6.778, 19.306], [3.024, 6.672, 23.091], [5.69, 8.427, 21.99], [9.674, 10.017, 19.133], [7.734, 4.193, 16.143], [2.486, 3.732, 19.444], [7.49, 10.33, 15.814], [3.348, 7.995, 12.61], [2.846, 6.061, 18.247], [5.38, 8.824, 16.663], [5.515, 4.391, 11.769], [6.571, 10.208, 19.391], [9.871, 7.891, 17.901], [3.456, 0.338, 15.467], [3.214, 1.119, 18.563], [4.494, 7.317, 12.495], [8.257, 8.706, 19.686], [5.397, 9.127, 15.265], [6.221, 6.219, 12.465], [8.83, 8.216, 13.482], [7.744, 2.839, 16.465], [1.183, 10.025, 17.702], [7.689, 6.35, 13.939], [0.514, 1.062, 19.868], [9.061, 5.043, 14.7], [0.687, 6.538, 15.67], [2.591, 3.125, 16.738]]}, "run_times": ["melt and quench of 2 cells with the learned potential PET-MAD, 64 runs (164 atoms): 3,859 to 5,714 s each on 4 vCPUs (AMD EPYC, Intel Xeon).", "r²SCAN relaxation, 127 runs (164 atoms): 118 to 786 s each on 16 vCPUs (AMD EPYC, Intel Xeon).", "HSE06 single point, 4 runs (164 atoms): 453 to 815 s each on 16 vCPUs (AMD EPYC, Intel Xeon)."]}